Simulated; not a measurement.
{"formula": "CdTiO3", "space_group": "Pmc2_1", "property": "orbital make-up of the electronic states", "method": {"name": "r²SCAN, with Löwdin's projections of the states", "program": "our DFT code", "known_error": "In our tests on 61 crystals, our DFT code and VASP agreed within 0.05 eV on a centre and 1 point on a share nine times in ten, but another choice of orbitals often changes a share by 10 to 60% of itself, and typically moves a centre by 0.1 eV, or by 0.3 for an early metal's d and 0.7 for a metal's p."}, "notes": ["Our DFT code projects the states on free atoms' orbitals, made orthogonal by Löwdin's method, and our own script averages over energy, so counts and shares are approximate.", "A shell's centre is the mean energy of the middle 80% of its filled states, over all its element's atoms, and its marks are the means around their 10% and 90% points. Its count includes its share of the bonds, so a formally empty shell has one too.", "What a shell has below the lowest energy that is counted, as in the 2s bands of N, O and F, is left out, so its count can be short.", "In our tests against measurement (in arXiv:1505.05245 and arXiv:2007.11150), r²SCAN put the d states of Zn and Cd 1.6 to 3.2 eV too high.", "Energies are from the valence-band top, and states are counted down to −12 eV, or −17 for Cd 4d. A shell may have gaps between its marks, so its centre is a mean and needn't be a level. Weight in a distant band can pull a mark far out, and the centre too.", "The shares of the highest filled and the lowest empty state are means over any states that are degenerate with them. Those within 0.3 eV can differ, since a flatter band nearby can outweigh that state.", "The rest of the states lies in shells that aren't named, such as most elements' outer s, or in no orbital, as between the atoms. Most metals' empty p shells aren't projected on, so their neighbours' counts and shares take in part of that weight.", "The remaining notes are on the crystal's structure and ground state.", "A real form can lie above another if it is made at high pressure or temperature. DFT can also misrank two forms, as r²SCAN puts rutile above anatase, and hcp Co above bcc.", "The gap in r²SCAN is typically 20 to 30% too narrow, by our tests."], "caution": "The crystal's structure or ground state is in some doubt; see the notes after the results.", "structure": {"cell": {"a": 7.612, "b": 5.32, "c": 5.442}, "sites": [["Cd", "2a", 0, 0.2372, 0], ["Cd", "2b", 0.5, 0.2537, 0.0816], ["Ti", "4c", 0.2493, 0.2549, 0.5315], ["O", "2a", 0, 0.3424, 0.5796], ["O", "2b", 0.5, 0.1605, 0.5208], ["O", "4c", 0.2014, 0.0516, 0.2541], ["O", "4c", 0.2971, 0.4505, 0.8487]], "relaxed_in": "r²SCAN", "starting_structure": "a calculated one from the Materials Project"}, "values": {"filled_shells": {"Cd 4d": {"electrons_per_atom": 9.9, "centre_eV": -6.43, "lower_mark_eV": -6.7, "upper_mark_eV": -4.8}, "Ti 3d": {"electrons_per_atom": 2.0, "centre_eV": -3.16, "lower_mark_eV": -4.8, "upper_mark_eV": -1.1}, "O 2p": {"electrons_per_atom": 5.0, "centre_eV": -2.2, "lower_mark_eV": -4.7, "upper_mark_eV": -0.4}}, "shares_within_0.3_eV_of_the_valence_band_top_percent": {"O 2p": 92, "Cd 4d": 5, "Ti 3d": 2, "the rest": 1}, "shares_within_0.3_eV_of_the_conduction_band_bottom_percent": {"Ti 3d": 91, "O 2p": 6, "the rest": 2}, "shares_of_the_highest_filled_state_percent": {"O 2p": 93, "Cd 4d": 5, "Ti 3d": 1, "the rest": 1}, "shares_of_the_lowest_empty_state_percent": {"Ti 3d": 96, "O 2p": 3}}, "ground_state": {"method": "r²SCAN", "program": "our DFT code", "energy_above_hull_meV_per_atom": 26, "magnetic_order": "none"}, "notes_on_the_results": {"notes": ["The remaining notes are on the crystal's structure and ground state.", "The crystal lies 26 meV per atom above another structure of this formula, one from the Materials Project in space group R-3."]}, "run_times": {"this_property": ["Our DFT code, r²SCAN single point with density of states (20 atoms, 100 k-points, 880-point k-mesh for the density of states): 52 s on 16 vCPUs (AMD EPYC)."]}}